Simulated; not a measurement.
{"formula": "Sc3GaO6", "space_group": "R-3", "property": "shifts of the vibrations at Γ with pressure", "method": {"name": "harmonic modes at Γ, from force constants by perturbation theory in r²SCAN, in cells with 2% less and more volume, with the shape and atoms relaxed", "program": "The DFT code, with our own scripts for the modes and their slopes", "known_error": "In our tests on 14 insulators without moments, half of 62 measured slopes, all under 10 cm⁻¹ per GPa, were met within 0.4, and nine in ten within 1.1."}, "notes": ["A Grüneisen parameter is −d ln ν/d ln V, and a slope is that times the frequency over the bulk modulus, both at zero pressure and 0 K.", "In our tests, two codes' Grüneisen parameters differed by up to 0.15 for lines above 170 cm⁻¹, and mostly by up to 0.4 for those from 90 to 150, and none under 90 was compared. For a line near 90 cm⁻¹ that pressure softens fast, they were −5.9 and −4.4.", "Polar modes are taken at their transverse frequencies.", "The remaining notes are on the crystal's structure and ground state.", "The gap in r²SCAN is typically 20 to 30% too narrow, by our tests."], "caution": "The crystal's structure or ground state is in some doubt; see the notes after the results.", "structure": {"cell": {"a": 8.773, "c": 10.228}, "sites": [["Sc", "18f", 0.0421, 0.2673, 0.2057], ["Ga", "3a", 0, 0, 0], ["Ga", "3b", 0, 0, 0.5], ["O", "18f", 0.0253, 0.2077, 0.4006], ["O", "18f", 0.0272, 0.1867, 0.8791]], "relaxed_in": "r²SCAN", "starting_structure": "a calculated one from the Alexandria database"}, "values": {"highest_mode_slope_cm-1_per_GPa": 5.0, "highest_mode_gruneisen_parameter": 1.36, "least_gruneisen_parameter_of_modes_from_50_cm-1": 0.2, "modes": [{"frequency_cm-1": 149, "symmetry": "Eu", "allowed_in": "infrared", "gruneisen_parameter": 0.2, "slope_cm-1_per_GPa": 0.1, "kinetic_energy_and_motion": "Sc 44%, Ga 35%, O 21%"}, {"frequency_cm-1": 155, "symmetry": "Au", "allowed_in": "infrared", "gruneisen_parameter": 0.4, "slope_cm-1_per_GPa": 0.3, "kinetic_energy_and_motion": "Ga 52%, Sc 34%"}, {"frequency_cm-1": 196, "symmetry": "Eu", "allowed_in": "infrared", "gruneisen_parameter": 1.1, "slope_cm-1_per_GPa": 1.1, "kinetic_energy_and_motion": "Ga 47%, Sc 40%"}, {"frequency_cm-1": 220, "symmetry": "Ag", "allowed_in": "Raman", "gruneisen_parameter": 1.11, "slope_cm-1_per_GPa": 1.3, "kinetic_energy_and_motion": "Sc 93%"}, {"frequency_cm-1": 230, "symmetry": "Au", "allowed_in": "infrared", "gruneisen_parameter": 1.69, "slope_cm-1_per_GPa": 2.0, "kinetic_energy_and_motion": "Ga 48%, Sc 44%"}, {"frequency_cm-1": 238, "symmetry": "Eg", "allowed_in": "Raman", "gruneisen_parameter": 0.83, "slope_cm-1_per_GPa": 1.0, "kinetic_energy_and_motion": "Sc 83%, O 17%"}, {"frequency_cm-1": 240, "symmetry": "Au", "allowed_in": "infrared", "gruneisen_parameter": 1.05, "slope_cm-1_per_GPa": 1.3, "kinetic_energy_and_motion": "Sc 59%, Ga 33%"}, {"frequency_cm-1": 257, "symmetry": "Ag", "allowed_in": "Raman", "gruneisen_parameter": 1.25, "slope_cm-1_per_GPa": 1.7, "kinetic_energy_and_motion": "Sc 95%"}, {"frequency_cm-1": 265, "symmetry": "Eg", "allowed_in": "Raman", "gruneisen_parameter": 1.5, "slope_cm-1_per_GPa": 2.1, "kinetic_energy_and_motion": "O 71%, Sc 29%"}, {"frequency_cm-1": 280, "symmetry": "Eu", "allowed_in": "infrared", "gruneisen_parameter": 1.59, "slope_cm-1_per_GPa": 2.4, "kinetic_energy_and_motion": "Ga 58%, Sc 28%"}, {"frequency_cm-1": 303, "symmetry": "Eg", "allowed_in": "Raman", "gruneisen_parameter": 1.58, "slope_cm-1_per_GPa": 2.5, "kinetic_energy_and_motion": "Sc 54%, O 46%"}, {"frequency_cm-1": 316, "symmetry": "Eu", "allowed_in": "infrared", "gruneisen_parameter": 2.06, "slope_cm-1_per_GPa": 3.4, "kinetic_energy_and_motion": "O 58%, Sc 37%; stretches Sc–O"}, {"frequency_cm-1": 319, "symmetry": "Ag", "allowed_in": "Raman", "gruneisen_parameter": 2.19, "slope_cm-1_per_GPa": 3.7, "kinetic_energy_and_motion": "O 71%, Sc 29%; stretches Sc–O"}, {"frequency_cm-1": 339, "symmetry": "Ag", "allowed_in": "Raman", "gruneisen_parameter": 0.63, "slope_cm-1_per_GPa": 1.1, "kinetic_energy_and_motion": "Sc 50%, O 50%"}, {"frequency_cm-1": 345, "symmetry": "Eg", "allowed_in": "Raman", "gruneisen_parameter": 1.76, "slope_cm-1_per_GPa": 3.2, "kinetic_energy_and_motion": "O 69%, Sc 31%"}, {"frequency_cm-1": 346, "symmetry": "Au", "allowed_in": "infrared", "gruneisen_parameter": 1.69, "slope_cm-1_per_GPa": 3.1, "kinetic_energy_and_motion": "O 76%, Sc 21%; stretches Sc–O"}, {"frequency_cm-1": 357, "symmetry": "Eu", "allowed_in": "infrared", "gruneisen_parameter": 1.53, "slope_cm-1_per_GPa": 2.9, "kinetic_energy_and_motion": "Sc 44%, O 39%, Ga 17%"}, {"frequency_cm-1": 361, "symmetry": "Au", "allowed_in": "infrared", "gruneisen_parameter": 1.3, "slope_cm-1_per_GPa": 2.5, "kinetic_energy_and_motion": "O 67%, Ga 20%"}, {"frequency_cm-1": 378, "symmetry": "Au", "allowed_in": "infrared", "gruneisen_parameter": 2.32, "slope_cm-1_per_GPa": 4.6, "kinetic_energy_and_motion": "O 76%, Sc 15%; stretches Sc–O"}, {"frequency_cm-1": 386, "symmetry": "Eu", "allowed_in": "infrared", "gruneisen_parameter": 1.7, "slope_cm-1_per_GPa": 3.5, "kinetic_energy_and_motion": "O 75%, Sc 23%"}, {"frequency_cm-1": 392, "symmetry": "Eg", "allowed_in": "Raman", "gruneisen_parameter": 1.23, "slope_cm-1_per_GPa": 2.5, "kinetic_energy_and_motion": "Sc 72%, O 28%"}, {"frequency_cm-1": 405, "symmetry": "Au", "allowed_in": "infrared", "gruneisen_parameter": 1.96, "slope_cm-1_per_GPa": 4.2, "kinetic_energy_and_motion": "O 56%, Sc 40%; stretches Sc–O"}, {"frequency_cm-1": 405, "symmetry": "Eg", "allowed_in": "Raman", "gruneisen_parameter": 1.45, "slope_cm-1_per_GPa": 3.1, "kinetic_energy_and_motion": "O 80%, Sc 20%; stretches Sc–O"}, {"frequency_cm-1": 408, "symmetry": "Ag", "allowed_in": "Raman", "gruneisen_parameter": 1.37, "slope_cm-1_per_GPa": 3.0, "kinetic_energy_and_motion": "O 89%; stretches Sc–O"}, {"frequency_cm-1": 413, "symmetry": "Eu", "allowed_in": "infrared", "gruneisen_parameter": 1.07, "slope_cm-1_per_GPa": 2.3, "kinetic_energy_and_motion": "O 73%, Sc 17%"}, {"frequency_cm-1": 439, "symmetry": "Eu", "allowed_in": "infrared", "gruneisen_parameter": 2.01, "slope_cm-1_per_GPa": 4.7, "kinetic_energy_and_motion": "O 85%; stretches Sc–O"}, {"frequency_cm-1": 441, "symmetry": "Ag", "allowed_in": "Raman", "gruneisen_parameter": 1.08, "slope_cm-1_per_GPa": 2.5, "kinetic_energy_and_motion": "O 86%"}, {"frequency_cm-1": 447, "symmetry": "Ag", "allowed_in": "Raman", "gruneisen_parameter": 1.65, "slope_cm-1_per_GPa": 3.9, "kinetic_energy_and_motion": "O 98%; stretches Sc–O"}, {"frequency_cm-1": 461, "symmetry": "Au", "allowed_in": "infrared", "gruneisen_parameter": 1.79, "slope_cm-1_per_GPa": 4.3, "kinetic_energy_and_motion": "O 84%; stretches Ga–O and Sc–O"}, {"frequency_cm-1": 482, "symmetry": "Eg", "allowed_in": "Raman", "gruneisen_parameter": 1.87, "slope_cm-1_per_GPa": 4.8, "kinetic_energy_and_motion": "O 96%; stretches Sc–O"}, {"frequency_cm-1": 510, "symmetry": "Au", "allowed_in": "infrared", "gruneisen_parameter": 0.93, "slope_cm-1_per_GPa": 2.5, "kinetic_energy_and_motion": "O 84%; stretches Sc–O"}, {"frequency_cm-1": 534, "symmetry": "Eg", "allowed_in": "Raman", "gruneisen_parameter": 1.46, "slope_cm-1_per_GPa": 4.1, "kinetic_energy_and_motion": "O 98%; stretches Sc–O"}, {"frequency_cm-1": 552, "symmetry": "Eu", "allowed_in": "infrared", "gruneisen_parameter": 1.71, "slope_cm-1_per_GPa": 5.0, "kinetic_energy_and_motion": "O 96%"}, {"frequency_cm-1": 624, "symmetry": "Eg", "allowed_in": "Raman", "gruneisen_parameter": 1.3, "slope_cm-1_per_GPa": 4.3, "kinetic_energy_and_motion": "O 95%; stretches Sc–O"}, {"frequency_cm-1": 642, "symmetry": "Au", "allowed_in": "infrared", "gruneisen_parameter": 1.37, "slope_cm-1_per_GPa": 4.6, "kinetic_energy_and_motion": "O 95%; stretches Sc–O"}, {"frequency_cm-1": 646, "symmetry": "Eu", "allowed_in": "infrared", "gruneisen_parameter": 1.31, "slope_cm-1_per_GPa": 4.5, "kinetic_energy_and_motion": "O 93%; stretches Sc–O"}, {"frequency_cm-1": 663, "symmetry": "Ag", "allowed_in": "Raman", "gruneisen_parameter": 1.38, "slope_cm-1_per_GPa": 4.8, "kinetic_energy_and_motion": "O 96%"}, {"frequency_cm-1": 693, "symmetry": "Ag", "allowed_in": "Raman", "gruneisen_parameter": 1.36, "slope_cm-1_per_GPa": 5.0, "kinetic_energy_and_motion": "O 97%; stretches Ga–O and Sc–O"}], "bulk_modulus_GPa": 190, "percent_change_of_axes_for_1_percent_of_volume": {"a": 0.31, "c": 0.38}}, "ground_state": {"method": "r²SCAN", "program": "dft", "energy_above_hull_meV_per_atom": 11, "magnetic_order": "none"}, "notes_on_the_results": {"notes": ["A separate calculation of its harmonic spectrum, by frozen waves, found no imaginary mode at its own wavevectors.", "The remaining notes are on the crystal's structure and ground state.", "Learned potentials relaxed some other structures of this formula and put them higher, and DFT didn't calculate them, so one may still be lower."]}, "run_times": {"this_property": ["r²SCAN relaxation in a fixed cell, 5 runs (20 atoms, 196 k-points): from 17 s (1 step) to 25 s (5 steps) on 16 vCPUs (Intel Xeon), summing to 1.7 min.", "r²SCAN DFPT Γ-point phonons with their ground state, 3 runs (20 atoms, 54 k-points): 33 to 56 s each on 16 vCPUs (Intel Xeon), summing to 2.3 min.", "Together these used 65 vCPU-minutes."]}}